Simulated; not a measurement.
{"formula": "RuAl6", "space_group": "Cmcm", "property": "core-level binding energy in X-ray photoemission", "of": {"line": "Ru 3d5/2"}, "method": {"name": "HSE06 without the valence electrons' spin–orbit coupling, with a core electron lifted to the Fermi level on one atom in a supercell of 56 atoms, and the valence electrons relaxed (ΔSCF)", "program": "dft", "known_error": "In our tests without moments, this calculation in HSE06 put 15 measured lines of elements past Ti too low by 0.4 to 2.8 eV, so only differences between one element's crystals should be set against measurements."}, "notes": ["The energies are the calculation's own, with no measured line to set their scale. In the supercell, the DFT code's search for a lower state of the electrons was off. Satellites, vibrations and surfaces are left out."], "values": {"binding_energy_from_the_fermi_level_eV": 278.4, "counted_from": "the Fermi level"}, "structure": {"cell": {"a": 7.463, "b": 6.514, "c": 8.934}, "sites": [["Ru", "4c", 0, 0.0353, 0.25], ["Al", "8e", 0.1805, 0, 0], ["Al", "8f", 0, 0.3577, 0.0988], ["Al", "8g", 0.1804, 0.7012, 0.25]], "relaxed_in": "r²SCAN", "starting_structure": "a calculated one from the Materials Project"}, "ground_state": {"method": "r²SCAN", "program": "dft", "energy_above_hull_meV_per_atom": 0, "magnetic_order": "none"}, "notes_on_the_results": {"notes": ["The same calculation in plain r²SCAN gives 280.28 eV. Part of that difference is the core's own, and alike in all of the element's crystals."]}, "run_times": {"this_property": ["HSE06 single point (14 atoms, 128 k-points): 54 s on 16 vCPUs (AMD EPYC).", "HSE06 ΔSCF core-level binding energy from a ground state and a spin-polarised core-hole run (56 atoms, 32 k-points): 23 min on 32 vCPUs (Intel Xeon).", "r²SCAN single point (14 atoms, 128 k-points): 6 s on 4 vCPUs (AMD EPYC).", "r²SCAN ΔSCF core-level binding energy from a ground state and a spin-polarised core-hole run (56 atoms, 32 k-points): 94 s on 16 vCPUs (AMD EPYC).", "Together these used 13 vCPU-hours."]}}